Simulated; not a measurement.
{"formula": "TiSe2I2", "space_group": "P-1", "property": "Bader charges", "method": {"name": "r²SCAN+rVV10, with Bader's analysis of the density", "program": "our DFT code", "known_error": "In our tests on over 100 crystals, our DFT code's and VASP's mean charges of an element differed by 0.01 e in the median, and by about 0.3 e at most, in perchlorates, where our DFT code's match a calculation with all the electrons."}, "notes": ["A Bader charge is not an oxidation state: in a salt it's usually smaller, and in an alloy it also counts how the atoms share the space.", "Our own script averages the atoms' charges, and gives any maximum of the density on a bond between two like atoms of a non-metal or metalloid to those atoms.", "The values leave out spin–orbit coupling."], "caution": "The crystal's structure or ground state is in some doubt; see the notes after the results.", "values": {"mean_charges_e": {"Ti": 1.64, "Se": -0.34, "I": -0.47}, "mean_basin_volumes_Å3": {"Ti": 10.3, "Se": 28.5, "I": 41.1}}, "structure": {"cell": {"a": 7.085, "b": 7.104, "c": 7.626, "alpha": 87.7, "beta": 66.03, "gamma": 60.76}, "sites": [["Ti", "2i", 0.1361, 0.1305, 0.4977], ["Se", "2i", 0.1609, 0.9333, 0.1953], ["Se", "2i", 0.2038, 0.7605, 0.6072], ["I", "2i", 0.2575, 0.4107, 0.2589], ["I", "2i", 0.3303, 0.1815, 0.74]], "relaxed_in": "r²SCAN+rVV10", "starting_structure": "a calculated one from the Alexandria database"}, "ground_state": {"method": "r²SCAN+rVV10", "program": "our DFT code", "energy_above_hull_meV_per_atom": 22, "magnetic_order": "none"}, "notes_on_the_results": {"notes": ["The remaining notes are on the crystal's structure and ground state.", "At its size, the gap in r²SCAN+rVV10 is typically 20 to 40% too narrow, by our tests, and can be under half the real one."]}, "run_times": {"this_property": ["Our DFT code, r²SCAN+rVV10 single point with Bader charges (10 atoms, 144 k-points): 27 s on 16 vCPUs (Intel Xeon)."]}}